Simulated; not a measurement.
{"material": "amorphous Al₀.₆Mg₀.₄O₁.₃ on 4H-SiC", "family": "amorphous insulators on GaN and silicon carbide", "design": {"channel": "4H-SiC", "host": "Al", "guest": "Mg", "share": 0.4, "nitrogen": 0}, "what": "one periodic stack of amorphous Al₀.₆Mg₀.₄O₁.₃ and 4H-SiC(0001), with two interfaces", "formula": "Al30Mg20C120H24O77Si120", "method": "Quenched from the melt with the learned potential PET-MAD, and partly relaxed in r²SCAN with the channel's inner planes held. The barriers use this stack's line-up, HSE06 edges for the channel, and dielectric-dependent PBE0 edges for the vibrating glass. The channel is two mirrored halves, whose backs are capped with hydrogen and face each other across a gap.", "check_against_measurements": {"summary": "Barriers for holes were compared with 18 photoemission values from three groups, mostly of simple oxides on GaN. A change of insulator within one group's values was 0.63 eV off, against 1.03 eV for predicting no change, but among the metal oxides alone it was hardly better than predicting no change. Barriers for electrons failed the same check (1.6 eV off, no better than no change), and oxynitrides, the interface's own dipole and the other properties are unchecked.", "properties": {"barrier for holes": {"bar": "missed, with an error in a change of 0.63 eV, where 0.5 was allowed and predicting no change gives 1.03", "least_change_taken_as_resolved": "0.65 eV"}}, "failed": {"barrier for electrons": "an error in a change of 1.63 eV, against a bar of 0.50 and 1.60 for predicting no change"}}, "known_limit": "Against 12 measured cases on GaN and SiC, ten of this method's conduction edges were within about 0.8 eV, as often high as low. MgO's was about 3 eV too low, and that of an oxide of Al and Ti 1.5 eV too high. So a change in the barrier for electrons between insulators was no better than predicting none.", "caveats": ["By our own rule, a cell is partly crystallised if its cations' strongest Bragg peak is over half a perfect crystal's. Glassy ones have 0.15 to 0.4 of it, and some lie between.", "The hybrid's gaps of these glasses can miss those of real films by about 2 eV either way. Silica's is 9.9 eV against a measured 8.9 (Afanas'ev and Stesmans, 2000), and MgO's barriers on GaN are 2.3 eV for holes and 0.1 for electrons, against a measured 1.2 and 2.8 (Supardan and colleagues, 2019)."], "against_photoemission": "This very pair wasn't compared. In the check's Al₂O₃ on 4H-SiC, the insulator's conduction edge over the channel's valence edge is 0.82 eV below one group's measured value, and the barrier for holes is 0.71 eV above one group's measured value. This design may miss by another amount.", "quench_ps": 13.8, "partly_crystallised": false, "strongest_bragg_peak_of_the_cations": 0.283, "barriers_ev": {"electrons": 0.894, "holes": 2.825}, "r2scan_gap_at_one_k_point_ev": 2.522, "largest_force_left_ev_angstrom": 0.05, "structure_from_learned_potential": {"lattice_angstrom": [[9.228, 5.328, 0.0], [-9.228, 5.328, 0.0], [0.0, 0.0, 44.866]], "sites_fractional": [["Si", 0.9989, 0.5006, 0.6114], ["Si", 0.1694, 0.8378, 0.6114], ["Si", 0.999, 0.0003, 0.6112], ["Si", 0.1659, 0.3306, 0.6114], ["Si", 0.3338, 0.6693, 0.6121], ["Si", 0.3339, 0.1687, 0.6106], ["Si", 0.5013, 0.5008, 0.6106], ["Si", 0.6679, 0.835, 0.6107], ["Si", 0.5005, 0.0027, 0.6107], ["Si", 0.6652, 0.3322, 0.6107], ["Si", 0.8316, 0.6677, 0.6113], ["Si", 0.833, 0.166, 0.6102], ["C", 0.1659, 0.6686, 0.5976], ["C", 0.3351, 0.0028, 0.5969], ["C", 0.1664, 0.1651, 0.597], ["C", 0.3325, 0.4994, 0.5979], ["C", 0.502, 0.8368, 0.5971], ["C", 0.4998, 0.3334, 0.5967], ["C", 0.6665, 0.6683, 0.5968], ["C", 0.8342, 0.0007, 0.5966], ["C", 0.6675, 0.1677, 0.5967], ["C", 0.8311, 0.5006, 0.5974], ["C", 0.9996, 0.8338, 0.5976], ["C", 0.0004, 0.3334, 0.5972], ["Si", 0.1665, 0.6671, 0.5553], ["Si", 0.3336, 0.0003, 0.5547], ["Si", 0.1666, 0.1663, 0.5547], ["Si", 0.333, 0.4999, 0.5553], ["Si", 0.5003, 0.834, 0.5549], ["Si", 0.4998, 0.3332, 0.5546], ["Si", 0.6665, 0.6669, 0.5547], ["Si", 0.8335, 0.0, 0.5545], ["Si", 0.6668, 0.1667, 0.5545], ["Si", 0.8329, 0.5002, 0.5549], ["Si", 0.9999, 0.8332, 0.5551], ["Si", 0.0003, 0.3335, 0.5549], ["C", 0.1667, 0.5, 0.5408], ["C", 0.3333, 0.8333, 0.5408], ["C", 0.1667, 1.0, 0.5408], ["C", 0.3333, 0.3333, 0.5408], ["C", 0.5, 0.6667, 0.5408], ["C", 0.5, 0.1667, 0.5408], ["C", 0.6667, 0.5, 0.5408], ["C", 0.8333, 0.8333, 0.5408], ["C", 0.6667, 1.0, 0.5408], ["C", 0.8333, 0.3333, 0.5408], ["C", 0.0, 0.6667, 0.5408], ["C", 0.0, 0.1667, 0.5408], ["Si", 0.1667, 0.5, 0.4986], ["Si", 0.3333, 0.8333, 0.4986], ["Si", 0.1667, 1.0, 0.4986], ["Si", 0.3333, 0.3333, 0.4986], ["Si", 0.5, 0.6667, 0.4986], ["Si", 0.5, 0.1667, 0.4986], ["Si", 0.6667, 0.5, 0.4986], ["Si", 0.8333, 0.8333, 0.4986], ["Si", 0.6667, 1.0, 0.4986], ["Si", 0.8333, 0.3333, 0.4986], ["Si", 0.0, 0.6667, 0.4986], ["Si", 0.0, 0.1667, 0.4986], ["C", 0.1667, 0.6667, 0.4845], ["C", 0.3333, 0.0, 0.4845], ["C", 0.1667, 0.1667, 0.4845], ["C", 0.3333, 0.5, 0.4845], ["C", 0.5, 0.8333, 0.4845], ["C", 0.5, 0.3333, 0.4845], ["C", 0.6667, 0.6667, 0.4845], ["C", 0.8333, 0.0, 0.4845], ["C", 0.6667, 0.1667, 0.4845], ["C", 0.8333, 0.5, 0.4845], ["C", 0.0, 0.8333, 0.4845], ["C", 0.0, 0.3333, 0.4845], ["Si", 0.1667, 0.6667, 0.4424], ["Si", 0.3333, 0.0, 0.4424], ["Si", 0.1667, 0.1667, 0.4424], ["Si", 0.3333, 0.5, 0.4424], ["Si", 0.5, 0.8333, 0.4424], ["Si", 0.5, 0.3333, 0.4424], ["Si", 0.6667, 0.6667, 0.4424], ["Si", 0.8333, 0.0, 0.4424], ["Si", 0.6667, 0.1667, 0.4424], ["Si", 0.8333, 0.5, 0.4424], ["Si", 0.0, 0.8333, 0.4424], ["Si", 0.0, 0.3333, 0.4424], ["C", 1.0, 0.5, 0.4285], ["C", 0.1667, 0.8333, 0.4285], ["C", 0.0, 0.0, 0.4285], ["C", 0.1667, 0.3333, 0.4285], ["C", 0.3333, 0.6667, 0.4285], ["C", 0.3333, 0.1667, 0.4285], ["C", 0.5, 0.5, 0.4285], ["C", 0.6667, 0.8333, 0.4285], ["C", 0.5, 1.0, 0.4285], ["C", 0.6667, 0.3333, 0.4285], ["C", 0.8333, 0.6667, 0.4285], ["C", 0.8333, 0.1667, 0.4285], ["Si", 1.0, 0.5, 0.3863], ["Si", 0.1667, 0.8333, 0.3863], ["Si", 0.0, 0.0, 0.3863], ["Si", 0.1667, 0.3333, 0.3863], ["Si", 0.3333, 0.6667, 0.3863], ["Si", 0.3333, 0.1667, 0.3863], ["Si", 0.5, 0.5, 0.3863], ["Si", 0.6667, 0.8333, 0.3863], ["Si", 0.5, 1.0, 0.3863], ["Si", 0.6667, 0.3333, 0.3863], ["Si", 0.8333, 0.6667, 0.3863], ["Si", 0.8333, 0.1667, 0.3863], ["C", 0.1667, 0.6667, 0.3723], ["C", 0.3333, 0.0, 0.3723], ["C", 0.1667, 0.1667, 0.3723], ["C", 0.3333, 0.5, 0.3723], ["C", 0.5, 0.8333, 0.3723], ["C", 0.5, 0.3333, 0.3723], ["C", 0.6667, 0.6667, 0.3723], ["C", 0.8333, 0.0, 0.3723], ["C", 0.6667, 0.1667, 0.3723], ["C", 0.8333, 0.5, 0.3723], ["C", 0.0, 0.8333, 0.3723], ["C", 0.0, 0.3333, 0.3723], ["H", 0.1667, 0.6667, 0.3484], ["H", 0.3333, 0.0, 0.3484], ["H", 0.1667, 0.1667, 0.3484], ["H", 0.3333, 0.5, 0.3484], ["H", 0.5, 0.8333, 0.3484], ["H", 0.5, 0.3333, 0.3484], ["H", 0.6667, 0.6667, 0.3484], ["H", 0.8333, 0.0, 0.3484], ["H", 0.6667, 0.1667, 0.3484], ["H", 0.8333, 0.5, 0.3484], ["H", 0.0, 0.8333, 0.3484], ["H", 0.0, 0.3333, 0.3484], ["Si", 0.0041, 0.5069, 0.0003], ["Si", 0.1683, 0.8374, 1.0], ["Si", 0.996, 0.0017, 0.0007], ["Si", 0.1716, 0.3365, 0.0012], ["Si", 0.3338, 0.6687, 0.0015], ["Si", 0.3333, 0.1679, 0.0015], ["Si", 0.5042, 0.5058, 0.0007], ["Si", 0.6667, 0.8402, 0.9995], ["Si", 0.5007, 0.0059, 0.0004], ["Si", 0.6673, 0.3399, 0.0008], ["Si", 0.8308, 0.6692, 0.9983], ["Si", 0.8358, 0.1814, 0.9979], ["C", 0.1683, 0.6706, 0.0145], ["C", 0.3334, 0.0026, 0.0146], ["C", 0.1657, 0.1682, 0.0145], ["C", 0.3355, 0.5032, 0.0144], ["C", 0.4991, 0.8367, 0.0137], ["C", 0.4994, 0.3369, 0.0145], ["C", 0.6679, 0.6726, 0.014], ["C", 0.8329, 0.0093, 0.0131], ["C", 0.6689, 0.1729, 0.0141], ["C", 0.8365, 0.5052, 0.0135], ["C", 0.999, 0.8353, 0.0131], ["C", 0.0046, 0.3397, 0.0129], ["Si", 0.1667, 0.6672, 0.0565], ["Si", 0.3333, 0.0003, 0.0564], ["Si", 0.1663, 0.1667, 0.0566], ["Si", 0.3339, 0.5004, 0.0566], ["Si", 0.5, 0.8339, 0.0561], ["Si", 0.5, 0.3338, 0.0565], ["Si", 0.6673, 0.668, 0.056], ["Si", 0.8329, 0.0019, 0.0557], ["Si", 0.6673, 0.1675, 0.0561], ["Si", 0.8341, 0.5012, 0.0559], ["Si", 0.9994, 0.8333, 0.0557], ["Si", 0.0002, 0.3339, 0.056], ["C", 0.1667, 0.5, 0.07], ["C", 0.3333, 0.8333, 0.07], ["C", 0.1667, 1.0, 0.07], ["C", 0.3333, 0.3333, 0.07], ["C", 0.5, 0.6667, 0.07], ["C", 0.5, 0.1667, 0.07], ["C", 0.6667, 0.5, 0.07], ["C", 0.8333, 0.8333, 0.07], ["C", 0.6667, 1.0, 0.07], ["C", 0.8333, 0.3333, 0.07], ["C", 0.0, 0.6667, 0.07], ["C", 0.0, 0.1667, 0.07], ["Si", 0.1667, 0.5, 0.1122], ["Si", 0.3333, 0.8333, 0.1122], ["Si", 0.1667, 1.0, 0.1122], ["Si", 0.3333, 0.3333, 0.1122], ["Si", 0.5, 0.6667, 0.1122], ["Si", 0.5, 0.1667, 0.1122], ["Si", 0.6667, 0.5, 0.1122], ["Si", 0.8333, 0.8333, 0.1122], ["Si", 0.6667, 1.0, 0.1122], ["Si", 0.8333, 0.3333, 0.1122], ["Si", 0.0, 0.6667, 0.1122], ["Si", 0.0, 0.1667, 0.1122], ["C", 0.1667, 0.6667, 0.1263], ["C", 0.3333, 0.0, 0.1263], ["C", 0.1667, 0.1667, 0.1263], ["C", 0.3333, 0.5, 0.1263], ["C", 0.5, 0.8333, 0.1263], ["C", 0.5, 0.3333, 0.1263], ["C", 0.6667, 0.6667, 0.1263], ["C", 0.8333, 0.0, 0.1263], ["C", 0.6667, 0.1667, 0.1263], ["C", 0.8333, 0.5, 0.1263], ["C", 0.0, 0.8333, 0.1263], ["C", 0.0, 0.3333, 0.1263], ["Si", 0.1667, 0.6667, 0.1684], ["Si", 0.3333, 0.0, 0.1684], ["Si", 0.1667, 0.1667, 0.1684], ["Si", 0.3333, 0.5, 0.1684], ["Si", 0.5, 0.8333, 0.1684], ["Si", 0.5, 0.3333, 0.1684], ["Si", 0.6667, 0.6667, 0.1684], ["Si", 0.8333, 0.0, 0.1684], ["Si", 0.6667, 0.1667, 0.1684], ["Si", 0.8333, 0.5, 0.1684], ["Si", 0.0, 0.8333, 0.1684], ["Si", 0.0, 0.3333, 0.1684], ["C", 1.0, 0.5, 0.1823], ["C", 0.1667, 0.8333, 0.1823], ["C", 0.0, 0.0, 0.1823], ["C", 0.1667, 0.3333, 0.1823], ["C", 0.3333, 0.6667, 0.1823], ["C", 0.3333, 0.1667, 0.1823], ["C", 0.5, 0.5, 0.1823], ["C", 0.6667, 0.8333, 0.1823], ["C", 0.5, 1.0, 0.1823], ["C", 0.6667, 0.3333, 0.1823], ["C", 0.8333, 0.6667, 0.1823], ["C", 0.8333, 0.1667, 0.1823], ["Si", 1.0, 0.5, 0.2245], ["Si", 0.1667, 0.8333, 0.2245], ["Si", 0.0, 0.0, 0.2245], ["Si", 0.1667, 0.3333, 0.2245], ["Si", 0.3333, 0.6667, 0.2245], ["Si", 0.3333, 0.1667, 0.2245], ["Si", 0.5, 0.5, 0.2245], ["Si", 0.6667, 0.8333, 0.2245], ["Si", 0.5, 1.0, 0.2245], ["Si", 0.6667, 0.3333, 0.2245], ["Si", 0.8333, 0.6667, 0.2245], ["Si", 0.8333, 0.1667, 0.2245], ["C", 0.1667, 0.6667, 0.2385], ["C", 0.3333, 0.0, 0.2385], ["C", 0.1667, 0.1667, 0.2385], ["C", 0.3333, 0.5, 0.2385], ["C", 0.5, 0.8333, 0.2385], ["C", 0.5, 0.3333, 0.2385], ["C", 0.6667, 0.6667, 0.2385], ["C", 0.8333, 0.0, 0.2385], ["C", 0.6667, 0.1667, 0.2385], ["C", 0.8333, 0.5, 0.2385], ["C", 0.0, 0.8333, 0.2385], ["C", 0.0, 0.3333, 0.2385], ["H", 0.1667, 0.6667, 0.2624], ["H", 0.3333, 0.0, 0.2624], ["H", 0.1667, 0.1667, 0.2624], ["H", 0.3333, 0.5, 0.2624], ["H", 0.5, 0.8333, 0.2624], ["H", 0.5, 0.3333, 0.2624], ["H", 0.6667, 0.6667, 0.2624], ["H", 0.8333, 0.0, 0.2624], ["H", 0.6667, 0.1667, 0.2624], ["H", 0.8333, 0.5, 0.2624], ["H", 0.0, 0.8333, 0.2624], ["H", 0.0, 0.3333, 0.2624], ["O", 0.1797, 0.8683, 0.6475], ["O", 0.1818, 0.0226, 0.693], ["O", 0.5049, 0.2758, 0.843], ["O", 0.7777, 0.9946, 0.9095], ["O", 0.1348, 0.1371, 0.9127], ["Mg", 0.8637, 0.6426, 0.893], ["Mg", 0.5372, 0.6559, 0.8866], ["Al", 0.6707, 0.4931, 0.936], ["O", 0.3275, 0.0575, 0.749], ["O", 0.3372, 0.337, 0.6931], ["O", 0.1415, 0.1519, 0.7484], ["O", 0.2332, 0.1149, 0.8116], ["Al", 0.3644, 0.0978, 0.8327], ["Al", 0.1847, 0.5211, 0.8927], ["O", 0.6565, 0.4969, 0.692], ["Mg", 0.3725, 0.55, 0.8266], ["O", 0.5157, 0.6633, 0.6933], ["Al", 0.7812, 0.1201, 0.8202], ["O", 0.0109, 0.6625, 0.6975], ["O", 0.8205, 0.3169, 0.6917], ["O", 0.1914, 0.682, 0.9079], ["O", 0.4428, 0.0042, 0.8177], ["O", 0.8279, 0.6707, 0.6484], ["Mg", 0.5212, 0.2308, 0.8843], ["O", 0.8161, 0.8267, 0.6935], ["O", 0.5367, 0.5703, 0.8483], ["O", 0.5221, 0.341, 0.9173], ["O", 0.3199, 0.1585, 0.9647], ["O", 0.8367, 0.2143, 0.9607], ["O", 0.499, 0.5095, 0.9638], ["Mg", 0.3114, 0.8453, 0.8763], ["Al", 0.5458, 0.4407, 0.8259], ["Al", 0.5023, 0.3478, 0.6732], ["Al", 0.3511, 0.5098, 0.7045], ["O", 0.8308, 0.9866, 0.7454], ["Al", 0.9896, 0.1488, 0.7337], ["Mg", 0.6459, 0.9877, 0.7353], ["O", 0.8088, 0.6615, 0.9624], ["Al", 0.1774, 0.642, 0.8254], ["O", 0.1908, 0.5149, 0.696], ["O", 0.4827, 0.8601, 0.7596], ["Mg", 0.9899, 0.6564, 0.7425], ["O", 0.1953, 0.3346, 0.9633], ["Al", 0.9029, 0.3811, 0.9346], ["Mg", 0.8434, 0.4595, 0.8246], ["O", 0.7106, 0.7103, 0.7606], ["Al", 0.0576, 0.0804, 0.8218], ["O", 0.2241, 0.5554, 0.8541], ["Al", 0.3345, 0.6803, 0.7585], ["O", 0.8393, 0.4582, 0.7521], ["O", 0.0144, 0.8521, 0.8819], ["Mg", 0.5356, 0.5248, 0.7618], ["Al", 0.1621, 0.0077, 0.733], ["O", 0.1525, 0.3062, 0.6477], ["Al", 0.6865, 0.3461, 0.7752], ["O", 0.6662, 0.9413, 0.8075], ["Al", 0.1786, 0.6818, 0.9465], ["Mg", 0.9769, 0.3382, 0.7858], ["O", 0.9616, 0.2887, 0.7444], ["Al", 0.1853, 0.6779, 0.702], ["O", 0.8732, 0.6058, 0.8517], ["O", 0.3408, 0.528, 0.9092], ["O", 0.3355, 0.1764, 0.6485], ["O", 0.507, 0.0193, 0.9645], ["Al", 0.1422, 0.0389, 0.8828], ["O", 0.6534, 0.181, 0.7443], ["O", 0.681, 0.8392, 0.6478], ["Mg", 0.7857, 0.8605, 0.7918], ["Al", 0.4858, 0.8922, 0.7985], ["O", 0.6545, 0.3169, 0.648], ["Al", 0.6505, 0.0076, 0.8843], ["O", 0.5222, 0.498, 0.6468], ["O", 0.3109, 0.0463, 0.8722], ["O", 0.0751, 0.125, 0.8592], ["O", 0.9473, 0.8863, 0.8189], ["Mg", 0.5024, 0.1804, 0.9424], ["Al", 0.8264, 0.8242, 0.733], ["O", 0.4951, 0.1728, 0.6926], ["O", 0.3448, 0.6841, 0.6471], ["Mg", 0.3165, 0.2309, 0.775], ["O", 0.5255, 0.3278, 0.7557], ["Al", 0.6593, 0.6536, 0.6738], ["O", 0.5891, 0.1078, 0.9068], ["O", 0.6696, 0.858, 0.9636], ["O", 0.9999, 0.8465, 0.7413], ["O", 0.5016, 0.0184, 0.6483], ["O", 0.0011, 0.0115, 0.9641], ["Mg", 0.9587, 0.1634, 0.8891], ["Al", 0.1643, 0.1558, 0.9495], ["Mg", 0.0254, 0.36, 0.6724], ["O", 0.9922, 0.0038, 0.6485], ["O", 0.9585, 0.1601, 0.8063], ["O", 0.1816, 0.6725, 0.7432], ["O", 0.3348, 0.854, 0.6942], ["Al", 0.6696, 0.1646, 0.6705], ["O", 0.7822, 0.1298, 0.8588], ["Al", 0.4898, 0.1765, 0.7323], ["O", 0.3151, 0.6439, 0.9637], ["Mg", 0.6701, 0.0269, 0.9423], ["Mg", 0.4913, 0.8218, 0.6736], ["O", 0.0311, 0.5131, 0.8067], ["Mg", 0.838, 0.5047, 0.6737], ["Al", 0.1753, 0.181, 0.6734], ["O", 0.0237, 0.5164, 0.9625], ["O", 0.0207, 0.3685, 0.907], ["O", 0.4995, 0.8363, 0.8772], ["Al", 0.8278, 0.3188, 0.7298], ["O", 0.6764, 0.012, 0.6918], ["O", 0.8191, 0.1509, 0.6474], ["Al", 0.9978, 0.7858, 0.8439], ["O", 0.6612, 0.3499, 0.9649], ["O", 0.3713, 0.5462, 0.7448], ["Al", 0.3304, 0.9957, 0.6727], ["O", 0.7687, 0.2649, 0.8017], ["Mg", 0.0041, 0.8278, 0.6736], ["Al", 0.8287, 0.9966, 0.6718], ["O", 0.1755, 0.824, 0.9639], ["O", 0.1676, 0.7874, 0.8402], ["O", 0.9844, 0.4879, 0.6471], ["O", 0.8253, 0.478, 0.919], ["O", 0.411, 0.4258, 0.799], ["O", 0.6968, 0.6523, 0.9114], ["O", 0.6899, 0.4683, 0.8023], ["Al", 0.347, 0.5023, 0.9467], ["O", 0.9991, 0.1476, 0.6938], ["Mg", 0.7996, 0.8364, 0.9355], ["O", 0.339, 0.6942, 0.8018]]}, "structure_after_r2scan": {"lattice_angstrom": [[9.228, 5.328, 0.0], [-9.228, 5.328, 0.0], [0.0, 0.0, 44.866]], "sites_fractional": [["Si", 0.9982, 0.4972, 0.6113], ["Si", 0.1686, 0.8347, 0.611], ["Si", 0.9984, 0.9976, 0.6109], ["Si", 0.1652, 0.3276, 0.6113], ["Si", 0.3329, 0.6662, 0.6119], ["Si", 0.3332, 0.1658, 0.6104], ["Si", 0.5008, 0.4979, 0.6104], ["Si", 0.6673, 0.8318, 0.6104], ["Si", 0.4997, 0.9996, 0.6104], ["Si", 0.6643, 0.3293, 0.6106], ["Si", 0.8311, 0.6644, 0.6111], ["Si", 0.8322, 0.163, 0.6101], ["C", 0.1651, 0.6657, 0.5975], ["C", 0.3346, 0.0003, 0.5967], ["C", 0.166, 0.1626, 0.5968], ["C", 0.3321, 0.4968, 0.5978], ["C", 0.5014, 0.8339, 0.597], ["C", 0.4991, 0.3308, 0.5966], ["C", 0.6659, 0.6655, 0.5966], ["C", 0.8336, 0.9981, 0.5965], ["C", 0.6668, 0.1652, 0.5967], ["C", 0.8307, 0.4977, 0.5973], ["C", 0.999, 0.8312, 0.5974], ["C", 0.9998, 0.3306, 0.5971], ["Si", 0.1662, 0.6665, 0.5553], ["Si", 0.3336, 0.0, 0.5547], ["Si", 0.1665, 0.1658, 0.5547], ["Si", 0.3328, 0.4993, 0.5553], ["Si", 0.5004, 0.8336, 0.555], ["Si", 0.4997, 0.3328, 0.5546], ["Si", 0.6664, 0.6666, 0.5547], ["Si", 0.8334, 0.9997, 0.5546], ["Si", 0.6667, 0.1664, 0.5546], ["Si", 0.8327, 0.4997, 0.555], ["Si", 0.9997, 0.8327, 0.555], ["Si", 0.0002, 0.333, 0.555], ["C", 0.1667, 0.5, 0.5408], ["C", 0.3333, 0.8333, 0.5408], ["C", 0.1667, 1.0, 0.5408], ["C", 0.3333, 0.3333, 0.5408], ["C", 0.5, 0.6667, 0.5408], ["C", 0.5, 0.1667, 0.5408], ["C", 0.6667, 0.5, 0.5408], ["C", 0.8333, 0.8333, 0.5408], ["C", 0.6667, 1.0, 0.5408], ["C", 0.8333, 0.3333, 0.5408], ["C", 0.0, 0.6667, 0.5408], ["C", 0.0, 0.1667, 0.5408], ["Si", 0.1667, 0.5, 0.4986], ["Si", 0.3333, 0.8333, 0.4986], ["Si", 0.1667, 1.0, 0.4986], ["Si", 0.3333, 0.3333, 0.4986], ["Si", 0.5, 0.6667, 0.4986], ["Si", 0.5, 0.1667, 0.4986], ["Si", 0.6667, 0.5, 0.4986], ["Si", 0.8333, 0.8333, 0.4986], ["Si", 0.6667, 1.0, 0.4986], ["Si", 0.8333, 0.3333, 0.4986], ["Si", 0.0, 0.6667, 0.4986], ["Si", 0.0, 0.1667, 0.4986], ["C", 0.1667, 0.6667, 0.4845], ["C", 0.3333, 0.0, 0.4845], ["C", 0.1667, 0.1667, 0.4845], ["C", 0.3333, 0.5, 0.4845], ["C", 0.5, 0.8333, 0.4845], ["C", 0.5, 0.3333, 0.4845], ["C", 0.6667, 0.6667, 0.4845], ["C", 0.8333, 0.0, 0.4845], ["C", 0.6667, 0.1667, 0.4845], ["C", 0.8333, 0.5, 0.4845], ["C", 0.0, 0.8333, 0.4845], ["C", 0.0, 0.3333, 0.4845], ["Si", 0.1667, 0.6667, 0.4424], ["Si", 0.3333, 0.0, 0.4424], ["Si", 0.1667, 0.1667, 0.4424], ["Si", 0.3333, 0.5, 0.4424], ["Si", 0.5, 0.8333, 0.4424], ["Si", 0.5, 0.3333, 0.4424], ["Si", 0.6667, 0.6667, 0.4424], ["Si", 0.8333, 0.0, 0.4424], ["Si", 0.6667, 0.1667, 0.4424], ["Si", 0.8333, 0.5, 0.4424], ["Si", 0.0, 0.8333, 0.4424], ["Si", 0.0, 0.3333, 0.4424], ["C", 1.0, 0.5, 0.4285], ["C", 0.1667, 0.8333, 0.4285], ["C", 0.0, 0.0, 0.4285], ["C", 0.1667, 0.3333, 0.4285], ["C", 0.3333, 0.6667, 0.4285], ["C", 0.3333, 0.1667, 0.4285], ["C", 0.5, 0.5, 0.4285], ["C", 0.6667, 0.8333, 0.4285], ["C", 0.5, 1.0, 0.4285], ["C", 0.6667, 0.3333, 0.4285], ["C", 0.8333, 0.6667, 0.4285], ["C", 0.8333, 0.1667, 0.4285], ["Si", 1.0, 0.5, 0.3863], ["Si", 0.1667, 0.8333, 0.3863], ["Si", 0.0, 0.0, 0.3863], ["Si", 0.1667, 0.3333, 0.3863], ["Si", 0.3333, 0.6667, 0.3863], ["Si", 0.3333, 0.1667, 0.3863], ["Si", 0.5, 0.5, 0.3863], ["Si", 0.6667, 0.8333, 0.3863], ["Si", 0.5, 1.0, 0.3863], ["Si", 0.6667, 0.3333, 0.3863], ["Si", 0.8333, 0.6667, 0.3863], ["Si", 0.8333, 0.1667, 0.3863], ["C", 0.1667, 0.6667, 0.3723], ["C", 0.3333, 0.0, 0.3723], ["C", 0.1667, 0.1667, 0.3723], ["C", 0.3333, 0.5, 0.3723], ["C", 0.5, 0.8333, 0.3723], ["C", 0.5, 0.3333, 0.3723], ["C", 0.6667, 0.6667, 0.3723], ["C", 0.8333, 0.0, 0.3723], ["C", 0.6667, 0.1667, 0.3723], ["C", 0.8333, 0.5, 0.3723], ["C", 0.0, 0.8333, 0.3723], ["C", 0.0, 0.3333, 0.3723], ["H", 0.1667, 0.6667, 0.3484], ["H", 0.3333, 0.0, 0.3484], ["H", 0.1667, 0.1667, 0.3484], ["H", 0.3333, 0.5, 0.3484], ["H", 0.5, 0.8333, 0.3484], ["H", 0.5, 0.3333, 0.3484], ["H", 0.6667, 0.6667, 0.3484], ["H", 0.8333, 0.0, 0.3484], ["H", 0.6667, 0.1667, 0.3484], ["H", 0.8333, 0.5, 0.3484], ["H", 0.0, 0.8333, 0.3484], ["H", 0.0, 0.3333, 0.3484], ["Si", 0.003, 0.5035, 0.0001], ["Si", 0.1677, 0.8346, 0.9994], ["Si", 0.9956, 0.999, 0.0005], ["Si", 0.1701, 0.3334, 0.001], ["Si", 0.3331, 0.6662, 0.0013], ["Si", 0.3324, 0.1653, 0.0013], ["Si", 0.5033, 0.5028, 0.0006], ["Si", 0.6658, 0.8367, 0.9993], ["Si", 0.5, 0.0028, 0.0001], ["Si", 0.6661, 0.3368, 0.0007], ["Si", 0.83, 0.6664, 0.9981], ["Si", 0.8344, 0.1774, 0.9979], ["C", 0.1675, 0.668, 0.0143], ["C", 0.3327, 0.0, 0.0143], ["C", 0.1651, 0.1659, 0.0144], ["C", 0.3346, 0.5006, 0.0143], ["C", 0.4984, 0.8339, 0.0137], ["C", 0.4986, 0.3344, 0.0145], ["C", 0.6673, 0.6699, 0.0139], ["C", 0.8322, 0.0061, 0.013], ["C", 0.6678, 0.1702, 0.014], ["C", 0.8358, 0.5026, 0.0133], ["C", 0.9988, 0.8329, 0.0129], ["C", 0.0034, 0.3366, 0.0129], ["Si", 0.1666, 0.667, 0.0563], ["Si", 0.3331, 0.9998, 0.0562], ["Si", 0.1662, 0.1663, 0.0564], ["Si", 0.3337, 0.5001, 0.0564], ["Si", 0.4996, 0.8333, 0.056], ["Si", 0.4998, 0.3334, 0.0563], ["Si", 0.667, 0.6674, 0.0558], ["Si", 0.8328, 0.0015, 0.0555], ["Si", 0.6672, 0.1671, 0.0559], ["Si", 0.834, 0.5008, 0.0557], ["Si", 0.9994, 0.8328, 0.0555], ["Si", 0.0001, 0.3334, 0.0559], ["C", 0.1667, 0.5, 0.07], ["C", 0.3333, 0.8333, 0.07], ["C", 0.1667, 1.0, 0.07], ["C", 0.3333, 0.3333, 0.07], ["C", 0.5, 0.6667, 0.07], ["C", 0.5, 0.1667, 0.07], ["C", 0.6667, 0.5, 0.07], ["C", 0.8333, 0.8333, 0.07], ["C", 0.6667, 1.0, 0.07], ["C", 0.8333, 0.3333, 0.07], ["C", 0.0, 0.6667, 0.07], ["C", 0.0, 0.1667, 0.07], ["Si", 0.1667, 0.5, 0.1122], ["Si", 0.3333, 0.8333, 0.1122], ["Si", 0.1667, 1.0, 0.1122], ["Si", 0.3333, 0.3333, 0.1122], ["Si", 0.5, 0.6667, 0.1122], ["Si", 0.5, 0.1667, 0.1122], ["Si", 0.6667, 0.5, 0.1122], ["Si", 0.8333, 0.8333, 0.1122], ["Si", 0.6667, 1.0, 0.1122], ["Si", 0.8333, 0.3333, 0.1122], ["Si", 0.0, 0.6667, 0.1122], ["Si", 0.0, 0.1667, 0.1122], ["C", 0.1667, 0.6667, 0.1263], ["C", 0.3333, 0.0, 0.1263], ["C", 0.1667, 0.1667, 0.1263], ["C", 0.3333, 0.5, 0.1263], ["C", 0.5, 0.8333, 0.1263], ["C", 0.5, 0.3333, 0.1263], ["C", 0.6667, 0.6667, 0.1263], ["C", 0.8333, 0.0, 0.1263], ["C", 0.6667, 0.1667, 0.1263], ["C", 0.8333, 0.5, 0.1263], ["C", 0.0, 0.8333, 0.1263], ["C", 0.0, 0.3333, 0.1263], ["Si", 0.1667, 0.6667, 0.1684], ["Si", 0.3333, 0.0, 0.1684], ["Si", 0.1667, 0.1667, 0.1684], ["Si", 0.3333, 0.5, 0.1684], ["Si", 0.5, 0.8333, 0.1684], ["Si", 0.5, 0.3333, 0.1684], ["Si", 0.6667, 0.6667, 0.1684], ["Si", 0.8333, 0.0, 0.1684], ["Si", 0.6667, 0.1667, 0.1684], ["Si", 0.8333, 0.5, 0.1684], ["Si", 0.0, 0.8333, 0.1684], ["Si", 0.0, 0.3333, 0.1684], ["C", 1.0, 0.5, 0.1823], ["C", 0.1667, 0.8333, 0.1823], ["C", 0.0, 0.0, 0.1823], ["C", 0.1667, 0.3333, 0.1823], ["C", 0.3333, 0.6667, 0.1823], ["C", 0.3333, 0.1667, 0.1823], ["C", 0.5, 0.5, 0.1823], ["C", 0.6667, 0.8333, 0.1823], ["C", 0.5, 1.0, 0.1823], ["C", 0.6667, 0.3333, 0.1823], ["C", 0.8333, 0.6667, 0.1823], ["C", 0.8333, 0.1667, 0.1823], ["Si", 1.0, 0.5, 0.2245], ["Si", 0.1667, 0.8333, 0.2245], ["Si", 0.0, 0.0, 0.2245], ["Si", 0.1667, 0.3333, 0.2245], ["Si", 0.3333, 0.6667, 0.2245], ["Si", 0.3333, 0.1667, 0.2245], ["Si", 0.5, 0.5, 0.2245], ["Si", 0.6667, 0.8333, 0.2245], ["Si", 0.5, 1.0, 0.2245], ["Si", 0.6667, 0.3333, 0.2245], ["Si", 0.8333, 0.6667, 0.2245], ["Si", 0.8333, 0.1667, 0.2245], ["C", 0.1667, 0.6667, 0.2385], ["C", 0.3333, 0.0, 0.2385], ["C", 0.1667, 0.1667, 0.2385], ["C", 0.3333, 0.5, 0.2385], ["C", 0.5, 0.8333, 0.2385], ["C", 0.5, 0.3333, 0.2385], ["C", 0.6667, 0.6667, 0.2385], ["C", 0.8333, 0.0, 0.2385], ["C", 0.6667, 0.1667, 0.2385], ["C", 0.8333, 0.5, 0.2385], ["C", 0.0, 0.8333, 0.2385], ["C", 0.0, 0.3333, 0.2385], ["H", 0.1667, 0.6667, 0.2624], ["H", 0.3333, 0.0, 0.2624], ["H", 0.1667, 0.1667, 0.2624], ["H", 0.3333, 0.5, 0.2624], ["H", 0.5, 0.8333, 0.2624], ["H", 0.5, 0.3333, 0.2624], ["H", 0.6667, 0.6667, 0.2624], ["H", 0.8333, 0.0, 0.2624], ["H", 0.6667, 0.1667, 0.2624], ["H", 0.8333, 0.5, 0.2624], ["H", 0.0, 0.8333, 0.2624], ["H", 0.0, 0.3333, 0.2624], ["O", 0.1791, 0.8638, 0.6471], ["O", 0.1807, 0.0149, 0.6926], ["O", 0.5029, 0.2582, 0.8424], ["O", 0.778, 0.9824, 0.9096], ["O", 0.135, 0.1252, 0.9123], ["Mg", 0.8622, 0.63, 0.8928], ["Mg", 0.5348, 0.6401, 0.886], ["Al", 0.6699, 0.4825, 0.9355], ["O", 0.3258, 0.0434, 0.7484], ["O", 0.3361, 0.3296, 0.6924], ["O", 0.1403, 0.1388, 0.7479], ["O", 0.2322, 0.0971, 0.8113], ["Al", 0.3625, 0.0798, 0.8326], ["Al", 0.1838, 0.5088, 0.8927], ["O", 0.6545, 0.4905, 0.6918], ["Mg", 0.3684, 0.5297, 0.8262], ["O", 0.5134, 0.6561, 0.6928], ["Al", 0.7789, 0.1014, 0.8198], ["O", 0.01, 0.6542, 0.697], ["O", 0.8181, 0.3085, 0.6916], ["O", 0.1903, 0.6698, 0.9077], ["O", 0.4416, 0.9851, 0.8184], ["O", 0.8269, 0.6651, 0.6481], ["Mg", 0.5198, 0.2164, 0.8838], ["O", 0.8149, 0.8188, 0.6931], ["O", 0.5334, 0.5522, 0.848], ["O", 0.523, 0.3304, 0.9164], ["O", 0.319, 0.155, 0.9645], ["O", 0.8354, 0.2083, 0.9607], ["O", 0.4974, 0.5049, 0.9637], ["Mg", 0.3133, 0.8314, 0.8759], ["Al", 0.5439, 0.4236, 0.8253], ["Al", 0.5012, 0.3413, 0.6728], ["Al", 0.3493, 0.501, 0.7039], ["O", 0.8292, 0.974, 0.7449], ["Al", 0.9886, 0.1365, 0.7334], ["Mg", 0.6435, 0.9725, 0.7351], ["O", 0.8094, 0.6573, 0.9622], ["Al", 0.1757, 0.6247, 0.8254], ["O", 0.19, 0.5074, 0.6954], ["O", 0.4811, 0.8447, 0.7598], ["Mg", 0.9875, 0.6437, 0.7422], ["O", 0.1934, 0.3299, 0.9631], ["Al", 0.9044, 0.3723, 0.9347], ["Mg", 0.8409, 0.4401, 0.8249], ["O", 0.7084, 0.6952, 0.7598], ["Al", 0.0558, 0.0614, 0.8214], ["O", 0.2228, 0.539, 0.8542], ["Al", 0.3315, 0.6661, 0.7582], ["O", 0.8371, 0.4448, 0.7518], ["O", 0.0133, 0.8372, 0.8815], ["Mg", 0.5328, 0.509, 0.7605], ["Al", 0.1608, 0.9952, 0.7326], ["O", 0.1502, 0.2999, 0.6475], ["Al", 0.6856, 0.3307, 0.775], ["O", 0.6645, 0.9215, 0.8074], ["Al", 0.177, 0.6757, 0.9462], ["Mg", 0.9763, 0.3204, 0.786], ["O", 0.9605, 0.2759, 0.7442], ["Al", 0.1843, 0.6701, 0.7015], ["O", 0.8722, 0.5883, 0.8518], ["O", 0.3393, 0.516, 0.9092], ["O", 0.3347, 0.1717, 0.6482], ["O", 0.507, 0.014, 0.9643], ["Al", 0.1408, 0.0242, 0.8828], ["O", 0.6524, 0.1668, 0.744], ["O", 0.6803, 0.8339, 0.6475], ["Mg", 0.7839, 0.8412, 0.7918], ["Al", 0.4845, 0.874, 0.7987], ["O", 0.652, 0.312, 0.6479], ["Al", 0.6507, 0.9926, 0.8841], ["O", 0.5229, 0.494, 0.6466], ["O", 0.3089, 0.0307, 0.8722], ["O", 0.0727, 0.1072, 0.8588], ["O", 0.9467, 0.8672, 0.8186], ["Mg", 0.5006, 0.1728, 0.9425], ["Al", 0.824, 0.8117, 0.7326], ["O", 0.4948, 0.1637, 0.6922], ["O", 0.3432, 0.6795, 0.6467], ["Mg", 0.3151, 0.2133, 0.7747], ["O", 0.5247, 0.3124, 0.7555], ["Al", 0.6579, 0.6471, 0.6734], ["O", 0.5885, 0.0939, 0.9061], ["O", 0.6676, 0.8504, 0.9635], ["O", 0.9978, 0.8348, 0.7409], ["O", 0.5, 0.0128, 0.6479], ["O", 0.0008, 0.0083, 0.964], ["Mg", 0.9572, 0.1482, 0.8886], ["Al", 0.1631, 0.1509, 0.9491], ["Mg", 0.0226, 0.3521, 0.6721], ["O", 0.9921, 0.9995, 0.6482], ["O", 0.9562, 0.1404, 0.8059], ["O", 0.1808, 0.6624, 0.7427], ["O", 0.333, 0.846, 0.6937], ["Al", 0.6671, 0.1573, 0.6705], ["O", 0.7818, 0.1133, 0.8584], ["Al", 0.4887, 0.162, 0.732], ["O", 0.3145, 0.6398, 0.9635], ["Mg", 0.6695, 0.0186, 0.942], ["Mg", 0.4907, 0.8152, 0.673], ["O", 0.0291, 0.4946, 0.807], ["Mg", 0.8358, 0.4973, 0.6734], ["Al", 0.1737, 0.1736, 0.6728], ["O", 0.0232, 0.5108, 0.9623], ["O", 0.0195, 0.3565, 0.907], ["O", 0.5001, 0.8203, 0.8774], ["Al", 0.8268, 0.3059, 0.7296], ["O", 0.6752, 0.0044, 0.6915], ["O", 0.8172, 0.1458, 0.6472], ["Al", 0.9973, 0.7682, 0.844], ["O", 0.6579, 0.344, 0.9648], ["O", 0.3686, 0.5331, 0.7442], ["Al", 0.3294, 0.9882, 0.6723], ["O", 0.767, 0.2464, 0.8012], ["Mg", 0.0031, 0.8205, 0.6731], ["Al", 0.8279, 0.9901, 0.6715], ["O", 0.1748, 0.8191, 0.9633], ["O", 0.1666, 0.7702, 0.8401], ["O", 0.9823, 0.4813, 0.6469], ["O", 0.8254, 0.4675, 0.919], ["O", 0.4095, 0.409, 0.7984], ["O", 0.6953, 0.6395, 0.9111], ["O", 0.6893, 0.4514, 0.8024], ["Al", 0.3457, 0.4973, 0.947], ["O", 0.9976, 0.1393, 0.6935], ["Mg", 0.7956, 0.8231, 0.9359], ["O", 0.3361, 0.6759, 0.8016]]}, "definitions": "The barrier for holes is the channel's valence edge less the insulator's, and that for electrons is the insulator's conduction edge less the channel's. By our own rule, the glass's valence edge passes over one filled level for every 20 anions, which in oxides usually puts it 0.2 to 0.7 eV under the highest, and with nitrogen can put it further. Its conduction edge passes over up to as many empty levels that are spread over fewer than ten atoms.", "run_times": ["r²SCAN and HSE06 on the channel's crystal (8 atoms): 8 s on 16 vCPUs (Intel Xeon).", "melt, quench and vibrations of the glass with PET-MAD, 6 runs (131 atoms): 1,795 to 3,274 s each on 4 vCPUs (AMD EPYC, Intel Xeon).", "r²SCAN relaxation of the glass in the DFT code, 6 runs (131 atoms): 74 to 202 s each on 16 vCPUs (AMD EPYC, Intel Xeon).", "levels of the glass in the DFT code, once with HSE06 and twice with dielectric-dependent PBE0, 6 runs (131 atoms): 227 to 406 s each on 16 vCPUs (AMD EPYC).", "melt and quench of the insulator on the channel with PET-MAD, 10 runs (295 atoms): 1,283 to 3,358 s each on 16 vCPUs (AMD EPYC).", "r²SCAN relaxation of the stack in the DFT code, 10 runs (391 atoms): 166 to 356 s each on 16 vCPUs (Intel Xeon)."]}